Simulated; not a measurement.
{"series": "On MgCl₂(10-14), one Mg atom takes one OiPr after another", "what_changes": "their number", "about": "These values are gathered from the members' own records, and the series may have further members that aren't given here. A pair of members is compared in the methods that have both. The methods disagree on it if two put it in opposite orders, each by more than any stated margin, and it's otherwise too close to tell if one is within that margin. Signs are counted likewise. A percentage is null where the mean size is within the margin. Agreement between methods doesn't show that they're right.", "quantities": [{"quantity": "the energy to take up the last ligand from its acid, in eV", "methods_and_checks": ["A model of a step in thermal atomic layer etching. Materials and reagents are varied systematically, so this pair needn't be a known or workable etch. Each value is the energy of its equation's right side less the left, so a large positive one is a very unfavourable step. What isn't in square brackets is a gas. Each gas is the one written molecule, though some would condense or form dimers, as those of Al and Ga do strongly. Plane-wave PAW DFT, with no zero-point terms. Learned potentials proposed the structures, r²SCAN+rVV10 converged them, and any other method is a single point on those. RPBE has no dispersion term, so can put a state that dispersion binds, as it does a large adsorbed molecule, far too high. This sort missed our check against the temperatures at which chlorosilanes and TiCl₄ begin to etch fluoride powders, which tests only an order. Over 17 cases, the energy of an atom's whole removal from one flat face in r²SCAN+rVV10 put 28 of 38 like pairs (74%) in the measured order, where the mark was 75% and chance gives 50%. Those cases rest on seven slabs, and no other ligand or sort of surface was tested. With two or more ligands on the atom, one search alone can miss a far lower form. "], "members": [{"member": "1", "note": "[surface] + iPrOH → [Mg with 1 OiPr] + HCl. OiPr is isopropoxide.", "r²SCAN+rVV10": 0.34, "HSE06-D3(BJ)": 0.39, "rev-vdW-DF2": 0.32, "RPBE": 0.97, "ωB97M-V": 0.28}, {"member": "2", "note": "[Mg with 1 OiPr] + iPrOH → [Mg with 2 OiPr] + HCl. OiPr is isopropoxide.", "r²SCAN+rVV10": 0.35, "HSE06-D3(BJ)": 0.38, "rev-vdW-DF2": 0.32, "RPBE": 0.81, "ωB97M-V": 0.3}], "agreement": {"margin": 0.03, "all methods but RPBE": {"on_each_member's_sign": {"agree": 2, "disagree": 0}, "on_each_pair's_order": {"agree": 0, "disagree": 0, "too_close_to_tell": 1}}, "all methods": {"on_each_member's_sign": {"agree": 2, "disagree": 0}, "on_each_pair's_order": {"agree": 0, "disagree": 0, "too_close_to_tell": 1}}, "HSE06-D3(BJ) against r²SCAN+rVV10": {"on_each_member's_sign": {"agree": 2, "disagree": 0}, "on_each_pair's_order": {"agree": 0, "disagree": 0, "too_close_to_tell": 1}, "mean_difference": 0.04, "mean_absolute_difference_as_percent_of_the_mean_size": 11.6, "mean_absolute_difference_in_changes_between_members_as_percent_of_their_mean_size": null}, "rev-vdW-DF2 against r²SCAN+rVV10": {"on_each_member's_sign": {"agree": 2, "disagree": 0}, "on_each_pair's_order": {"agree": 0, "disagree": 0, "too_close_to_tell": 1}, "mean_difference": -0.025, "mean_absolute_difference_as_percent_of_the_mean_size": 7.2, "mean_absolute_difference_in_changes_between_members_as_percent_of_their_mean_size": null}, "ωB97M-V against r²SCAN+rVV10": {"on_each_member's_sign": {"agree": 2, "disagree": 0}, "on_each_pair's_order": {"agree": 0, "disagree": 0, "too_close_to_tell": 1}, "mean_difference": -0.055, "mean_absolute_difference_as_percent_of_the_mean_size": 15.9, "mean_absolute_difference_in_changes_between_members_as_percent_of_their_mean_size": null}, "RPBE against r²SCAN+rVV10": {"on_each_member's_sign": {"agree": 2, "disagree": 0}, "on_each_pair's_order": {"agree": 0, "disagree": 0, "too_close_to_tell": 1}, "mean_difference": 0.545, "mean_absolute_difference_as_percent_of_the_mean_size": 158.0, "mean_absolute_difference_in_changes_between_members_as_percent_of_their_mean_size": null}}}, {"quantity": "the energy for the atom to leave with its ligands, in eV", "methods_and_checks": ["A model of a step in thermal atomic layer etching. Materials and reagents are varied systematically, so this pair needn't be a known or workable etch. Each value is the energy of its equation's right side less the left, so a large positive one is a very unfavourable step. What isn't in square brackets is a gas. Each gas is the one written molecule, though some would condense or form dimers, as those of Al and Ga do strongly. Plane-wave PAW DFT, with no zero-point terms. Learned potentials proposed the structures, r²SCAN+rVV10 converged them, and any other method is a single point on those. RPBE has no dispersion term, so can put a state that dispersion binds, as it does a large adsorbed molecule, far too high. This sort missed our check against the temperatures at which chlorosilanes and TiCl₄ begin to etch fluoride powders, which tests only an order. Over 17 cases, the energy of an atom's whole removal from one flat face in r²SCAN+rVV10 put 28 of 38 like pairs (74%) in the measured order, where the mark was 75% and chance gives 50%. Those cases rest on seven slabs, and no other ligand or sort of surface was tested. With two or more ligands on the atom, one search alone can miss a far lower form. "], "members": [{"member": "1", "note": "[Mg with 1 OiPr] → [vacancy] + MgCl(OiPr).", "r²SCAN+rVV10": 3.89, "HSE06-D3(BJ)": 3.96, "rev-vdW-DF2": 3.52, "RPBE": 1.88, "ωB97M-V": 3.95}, {"member": "2", "note": "[Mg with 2 OiPr] → [vacancy] + Mg(OiPr)₂.", "r²SCAN+rVV10": 4.44, "HSE06-D3(BJ)": 4.5, "rev-vdW-DF2": 4.03, "RPBE": 1.98, "ωB97M-V": 4.55}], "agreement": {"margin": 0.03, "all methods but RPBE": {"on_each_member's_sign": {"agree": 2, "disagree": 0}, "on_each_pair's_order": {"agree": 1, "disagree": 0}}, "all methods": {"on_each_member's_sign": {"agree": 2, "disagree": 0}, "on_each_pair's_order": {"agree": 1, "disagree": 0}}, "HSE06-D3(BJ) against r²SCAN+rVV10": {"on_each_member's_sign": {"agree": 2, "disagree": 0}, "on_each_pair's_order": {"agree": 1, "disagree": 0}, "mean_difference": 0.065, "mean_absolute_difference_as_percent_of_the_mean_size": 1.6, "mean_absolute_difference_in_changes_between_members_as_percent_of_their_mean_size": 1.8}, "rev-vdW-DF2 against r²SCAN+rVV10": {"on_each_member's_sign": {"agree": 2, "disagree": 0}, "on_each_pair's_order": {"agree": 1, "disagree": 0}, "mean_difference": -0.39, "mean_absolute_difference_as_percent_of_the_mean_size": 9.4, "mean_absolute_difference_in_changes_between_members_as_percent_of_their_mean_size": 7.3}, "ωB97M-V against r²SCAN+rVV10": {"on_each_member's_sign": {"agree": 2, "disagree": 0}, "on_each_pair's_order": {"agree": 1, "disagree": 0}, "mean_difference": 0.085, "mean_absolute_difference_as_percent_of_the_mean_size": 2.0, "mean_absolute_difference_in_changes_between_members_as_percent_of_their_mean_size": 9.1}, "RPBE against r²SCAN+rVV10": {"on_each_member's_sign": {"agree": 2, "disagree": 0}, "on_each_pair's_order": {"agree": 1, "disagree": 0}, "mean_difference": -2.24, "mean_absolute_difference_as_percent_of_the_mean_size": 53.7, "mean_absolute_difference_in_changes_between_members_as_percent_of_their_mean_size": 81.8}}}, {"quantity": "the energy of the whole removal from this site, in eV", "methods_and_checks": ["A model of a step in thermal atomic layer etching. Materials and reagents are varied systematically, so this pair needn't be a known or workable etch. Each value is the energy of its equation's right side less the left, so a large positive one is a very unfavourable step. What isn't in square brackets is a gas. Each gas is the one written molecule, though some would condense or form dimers, as those of Al and Ga do strongly. Plane-wave PAW DFT, with no zero-point terms. Learned potentials proposed the structures, r²SCAN+rVV10 converged them, and any other method is a single point on those. RPBE has no dispersion term, so can put a state that dispersion binds, as it does a large adsorbed molecule, far too high. This sort missed our check against the temperatures at which chlorosilanes and TiCl₄ begin to etch fluoride powders, which tests only an order. Over 17 cases, the energy of an atom's whole removal from one flat face in r²SCAN+rVV10 put 28 of 38 like pairs (74%) in the measured order, where the mark was 75% and chance gives 50%. Those cases rest on seven slabs, and no other ligand or sort of surface was tested. With two or more ligands on the atom, one search alone can miss a far lower form. "], "members": [{"member": "1", "note": "[surface] + iPrOH → [vacancy] + MgCl(OiPr) + HCl.", "r²SCAN+rVV10": 4.23, "HSE06-D3(BJ)": 4.35, "rev-vdW-DF2": 3.84, "RPBE": 2.85, "ωB97M-V": 4.23}, {"member": "2", "note": "[surface] + 2 iPrOH → [vacancy] + Mg(OiPr)₂ + 2 HCl.", "r²SCAN+rVV10": 5.13, "HSE06-D3(BJ)": 5.27, "rev-vdW-DF2": 4.67, "RPBE": 3.77, "ωB97M-V": 5.13}], "agreement": {"margin": 0.03, "all methods but RPBE": {"on_each_member's_sign": {"agree": 2, "disagree": 0}, "on_each_pair's_order": {"agree": 1, "disagree": 0}}, "all methods": {"on_each_member's_sign": {"agree": 2, "disagree": 0}, "on_each_pair's_order": {"agree": 1, "disagree": 0}}, "HSE06-D3(BJ) against r²SCAN+rVV10": {"on_each_member's_sign": {"agree": 2, "disagree": 0}, "on_each_pair's_order": {"agree": 1, "disagree": 0}, "mean_difference": 0.13, "mean_absolute_difference_as_percent_of_the_mean_size": 2.8, "mean_absolute_difference_in_changes_between_members_as_percent_of_their_mean_size": 2.2}, "rev-vdW-DF2 against r²SCAN+rVV10": {"on_each_member's_sign": {"agree": 2, "disagree": 0}, "on_each_pair's_order": {"agree": 1, "disagree": 0}, "mean_difference": -0.425, "mean_absolute_difference_as_percent_of_the_mean_size": 9.1, "mean_absolute_difference_in_changes_between_members_as_percent_of_their_mean_size": 7.8}, "ωB97M-V against r²SCAN+rVV10": {"on_each_member's_sign": {"agree": 2, "disagree": 0}, "on_each_pair's_order": {"agree": 1, "disagree": 0}, "mean_difference": 0.0, "mean_absolute_difference_as_percent_of_the_mean_size": 0.0, "mean_absolute_difference_in_changes_between_members_as_percent_of_their_mean_size": 0.0}, "RPBE against r²SCAN+rVV10": {"on_each_member's_sign": {"agree": 2, "disagree": 0}, "on_each_pair's_order": {"agree": 1, "disagree": 0}, "mean_difference": -1.37, "mean_absolute_difference_as_percent_of_the_mean_size": 29.3, "mean_absolute_difference_in_changes_between_members_as_percent_of_their_mean_size": 2.2}}}, {"quantity": "the energy of the whole removal from the bulk crystal, in eV", "methods_and_checks": ["A model of a step in thermal atomic layer etching. Materials and reagents are varied systematically, so this pair needn't be a known or workable etch. Each value is the energy of its equation's right side less the left, so a large positive one is a very unfavourable step. What isn't in square brackets is a gas. Each gas is the one written molecule, though some would condense or form dimers, as those of Al and Ga do strongly. Plane-wave PAW DFT, with no zero-point terms. Learned potentials proposed the structures, r²SCAN+rVV10 converged them, and any other method is a single point on those. RPBE has no dispersion term, so can put a state that dispersion binds, as it does a large adsorbed molecule, far too high. This sort missed our check against the temperatures at which chlorosilanes and TiCl₄ begin to etch fluoride powders, which tests only an order. Over 17 cases, the energy of an atom's whole removal from one flat face in r²SCAN+rVV10 put 28 of 38 like pairs (74%) in the measured order, where the mark was 75% and chance gives 50%. Those cases rest on seven slabs, and no other ligand or sort of surface was tested. With two or more ligands on the atom, one search alone can miss a far lower form. "], "members": [{"member": "1", "note": "[Mg's share of the crystal] + iPrOH → MgCl(OiPr) + HCl.", "r²SCAN+rVV10": 3.55, "HSE06-D3(BJ)": 3.65, "rev-vdW-DF2": 3.19, "RPBE": 2.39, "ωB97M-V": 3.54}, {"member": "2", "note": "[Mg's share of the crystal] + 2 iPrOH → Mg(OiPr)₂ + 2 HCl.", "r²SCAN+rVV10": 4.45, "HSE06-D3(BJ)": 4.57, "rev-vdW-DF2": 4.02, "RPBE": 3.31, "ωB97M-V": 4.44}], "agreement": {"margin": 0.03, "all methods but RPBE": {"on_each_member's_sign": {"agree": 2, "disagree": 0}, "on_each_pair's_order": {"agree": 1, "disagree": 0}}, "all methods": {"on_each_member's_sign": {"agree": 2, "disagree": 0}, "on_each_pair's_order": {"agree": 1, "disagree": 0}}, "HSE06-D3(BJ) against r²SCAN+rVV10": {"on_each_member's_sign": {"agree": 2, "disagree": 0}, "on_each_pair's_order": {"agree": 1, "disagree": 0}, "mean_difference": 0.11, "mean_absolute_difference_as_percent_of_the_mean_size": 2.8, "mean_absolute_difference_in_changes_between_members_as_percent_of_their_mean_size": 2.2}, "rev-vdW-DF2 against r²SCAN+rVV10": {"on_each_member's_sign": {"agree": 2, "disagree": 0}, "on_each_pair's_order": {"agree": 1, "disagree": 0}, "mean_difference": -0.395, "mean_absolute_difference_as_percent_of_the_mean_size": 9.9, "mean_absolute_difference_in_changes_between_members_as_percent_of_their_mean_size": 7.8}, "ωB97M-V against r²SCAN+rVV10": {"on_each_member's_sign": {"agree": 2, "disagree": 0}, "on_each_pair's_order": {"agree": 1, "disagree": 0}, "mean_difference": -0.01, "mean_absolute_difference_as_percent_of_the_mean_size": 0.2, "mean_absolute_difference_in_changes_between_members_as_percent_of_their_mean_size": 0.0}, "RPBE against r²SCAN+rVV10": {"on_each_member's_sign": {"agree": 2, "disagree": 0}, "on_each_pair's_order": {"agree": 1, "disagree": 0}, "mean_difference": -1.15, "mean_absolute_difference_as_percent_of_the_mean_size": 28.7, "mean_absolute_difference_in_changes_between_members_as_percent_of_their_mean_size": 2.2}}}]}